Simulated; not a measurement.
{"material": "amorphous Zn₅₃Ga₃₅Hf₁₂ oxide", "family": "amorphous oxide semiconductors", "design": {"base": "Zn", "second": "Hf", "second_percent": 12, "third": "Ga", "third_percent": 35, "fourth": null, "fourth_percent": 0}, "nominal_atomic_percent": {"Ga": 15.25, "Hf": 5.23, "O": 56.43, "Zn": 23.09}, "method": "One cell of this glass, which learned potentials quenched from the melt and DFT then relaxed. One cell's values scatter about the glass's. Springs kept the hot anions from pairing. So fast a quench leaves more disorder than a real glass has, and the composition may really crystallise or unmix. VASP then calculated the cells in r²SCAN+rVV10 at one k-point, without spin. A cell counts as relaxed if no force is over 0.15 eV/Å. A learned potential proposes how the ions follow a strain or a field, and directions in which it slides are pinned. That can leave one cell's modulus a fifth too high. The moduli are Voigt's averages, an upper bound. Neighbours are counted within 1.32 times the cation's usual distance to its three nearest anions, and their means are over the cations. The mean bond length averages each kind of bond's median. The formation energy is from the elements' crystals and molecules, whose runs had their own cutoff and k-meshes, with no correction. The electrons' responses are plain r²SCAN's. ε∞ is from our DFT code, by perturbation theory on a 3×3×3 mesh, with the cells as VASP had relaxed them. The ions' part of κ is VASP's, with Born charges from a finite field at one k-point. The spectrum is VASP's, of independent electrons on a 3×3×3 mesh, with the empty bands raised by HSE06's shift. Tauc's line is fitted where α is 30,000 to 200,000 per cm, and no gap is given where it ends well below the cells' lowest transitions. The index is at 633 nm, from our DFT code's ε∞, with that spectrum's dispersion.", "check_against_measurements": {"summary": "Against measurements on dense films and bulk glasses of oxides and oxynitrides, this method's mean error, and its root-mean-square error in a change, were: density 1% low and 5% (45 cases); Young's modulus 18% low and 21% (29 cases); index 1% high and 3% (34 cases); dielectric constant κ 3% low and 37% (76 cases); Tauc gap 13% low and 23% (31 cases, and 1 with no value). Over amorphous materials of all sorts, they were 1% high and 2% for 50 bond lengths, and 1% high and 13% for 53 coordination numbers. No formation energy or thermal conductivity was compared. Those cases had ε∞ from VASP's finite field at one k-point, so the index and κ with our DFT code's ε∞ haven't been compared with measurements.", "properties": {"density": {"bar": "met", "least_change_taken_as_resolved": "12%"}, "Young's modulus": {"bar": "missed, with an error in a change of 21% (23% among films), against a bar of 11% and 64% for predicting no change", "least_change_taken_as_resolved": "26%"}, "refractive index": {"bar": "missed, with an error in a change of 4.1% among films, against a bar of 3.5% and 19% for predicting no change", "least_change_taken_as_resolved": "7%"}, "dielectric constant κ": {"bar": "missed, with an error in a change of 37% (45% among films), against a bar of 15% and 90% for predicting no change", "least_change_taken_as_resolved": "57%"}, "mean bond length": {"bar": "missed, with an error in a change of 2.7% among films, against a bar of 2% and 22% for predicting no change", "least_change_taken_as_resolved": "4%"}, "mean coordination number": {"bar": "missed, with an error in a change of 13% (15% among films), against a bar of 10% and 69% for predicting no change", "least_change_taken_as_resolved": "17%"}}}, "atoms_in_the_cell": {"Ga": 16, "Hf": 5, "O": 57, "Zn": 23}, "density_g_per_cm3": 6.105, "youngs_modulus_gpa": 106.586, "mean_coordination": 4.591, "mean_bond_length_angstrom": 1.969, "formation_energy_ev_per_atom": -2.052, "static_dielectric_constant": 13.036, "refractive_index": 2.008, "bulk_modulus_gpa": 104.863, "shear_modulus_gpa": 40.052, "electronic_dielectric_constant": 3.899, "hse06_gap_between_levels_at_gamma_ev": 3.506, "failures": [], "structure_from_the_learned_potential": {"cubic_cell_side_angstrom": 10.669, "positions_angstrom": {"Ga": [[10.606, 2.602, 3.63], [4.379, 7.506, 7.335], [5.662, 1.698, 7.167], [4.849, 1.537, 4.008], [2.028, 5.429, 1.415], [5.17, 6.58, 2.153], [6.415, 3.608, 1.664], [10.607, 5.556, 3.907], [7.284, 6.262, 7.21], [1.475, 8.63, 1.203], [10.403, 6.594, 9.992], [1.28, 6.565, 7.172], [1.866, 0.342, 3.654], [6.936, 3.979, 9.301], [8.838, 3.929, 6.436], [4.051, 5.518, 9.803]], "Hf": [[0.304, 1.156, 6.381], [1.266, 3.61, 9.058], [9.375, 3.326, 0.496], [8.177, 7.801, 4.506], [6.719, 9.515, 7.796]], "O": [[9.048, 6.284, 3.151], [0.557, 1.052, 2.446], [5.268, 8.45, 8.821], [7.685, 7.723, 8.231], [10.402, 4.757, 10.009], [9.684, 1.209, 4.628], [0.022, 2.167, 10.051], [9.757, 2.528, 7.194], [3.626, 0.423, 3.186], [3.868, 5.791, 0.985], [1.51, 10.241, 5.398], [3.249, 8.902, 0.808], [3.508, 4.535, 5.605], [0.313, 7.465, 8.465], [3.374, 3.99, 8.916], [2.479, 9.733, 8.366], [7.943, 2.597, 2.017], [8.97, 7.447, 0.074], [6.565, 8.271, 3.415], [3.224, 6.802, 8.772], [8.157, 4.802, 7.948], [1.078, 6.881, 0.685], [2.733, 7.488, 6.325], [2.032, 3.929, 0.38], [7.246, 0.767, 6.92], [9.664, 9.001, 4.313], [8.143, 6.083, 5.583], [7.813, 4.645, 0.36], [5.839, 5.532, 9.41], [0.556, 6.689, 5.333], [1.361, 9.223, 2.936], [5.566, 3.01, 0.145], [4.397, 1.724, 5.797], [1.861, 1.988, 7.614], [1.065, 4.817, 7.541], [5.066, 3.062, 3.034], [10.228, 10.578, 7.68], [0.393, 9.708, 0.062], [5.843, 0.125, 1.082], [6.427, 0.545, 4.04], [7.436, 3.336, 5.308], [2.891, 1.15, 0.038], [10.372, 3.728, 2.196], [9.991, 4.071, 4.824], [7.939, 2.377, 9.747], [4.349, 6.462, 3.735], [7.8, 10.261, 9.387], [8.477, 10.081, 1.741], [5.895, 3.329, 7.846], [5.494, 6.199, 6.72], [6.329, 7.404, 0.986], [1.632, 5.548, 3.186], [7.381, 8.871, 5.977], [1.492, 2.084, 4.667], [4.819, 9.248, 6.392], [6.495, 5.213, 2.646], [5.136, 0.622, 8.593]], "Zn": [[0.981, 0.935, 0.505], [9.859, 10.385, 3.035], [5.822, 9.446, 4.78], [8.812, 1.18, 8.451], [6.696, 9.146, 1.667], [2.725, 6.227, 4.731], [6.384, 1.092, 10.125], [0.588, 9.375, 8.731], [3.686, 2.931, 0.171], [2.947, 9.62, 6.474], [0.8, 8.47, 4.672], [3.934, 10.649, 1.272], [9.037, 9.413, 10.647], [6.684, 7.25, 9.793], [7.855, 4.717, 4.026], [2.715, 2.858, 5.989], [3.492, 8.601, 9.645], [8.111, 6.29, 1.4], [4.846, 4.608, 4.169], [7.831, 1.428, 5.162], [4.555, 4.53, 7.259], [7.272, 0.874, 2.26], [3.175, 0.833, 8.771]]}}, "structure_relaxed_by_dft": {"cubic_cell_side_angstrom": 10.636, "positions_angstrom": {"Ga": [[0.025, 2.558, 3.559], [4.431, 7.506, 7.219], [5.619, 1.643, 7.139], [4.821, 1.548, 3.995], [1.971, 5.351, 1.427], [5.093, 6.597, 2.154], [6.224, 3.66, 1.668], [10.601, 5.555, 3.988], [7.369, 6.31, 7.274], [1.469, 8.583, 1.199], [10.336, 6.604, 9.98], [1.426, 6.573, 7.263], [1.886, 0.297, 3.646], [6.845, 3.967, 9.297], [8.748, 4.066, 6.364], [3.921, 5.495, 9.772]], "Hf": [[0.264, 1.205, 6.331], [1.22, 3.58, 8.972], [9.294, 3.373, 0.421], [8.164, 7.612, 4.541], [6.726, 9.492, 7.79]], "O": [[8.998, 6.131, 3.168], [0.595, 1.02, 2.428], [5.222, 8.404, 8.753], [7.704, 7.735, 8.361], [10.328, 4.757, 9.935], [9.649, 1.182, 4.571], [10.583, 2.135, 9.958], [9.671, 2.593, 7.112], [3.641, 0.389, 3.166], [3.81, 5.75, 0.994], [1.472, 10.211, 5.395], [3.25, 8.841, 0.78], [3.582, 4.553, 5.617], [0.299, 7.459, 8.449], [3.316, 3.952, 8.866], [2.455, 9.705, 8.299], [7.837, 2.771, 2.124], [8.972, 7.468, 0.2], [6.609, 8.213, 3.425], [3.141, 6.766, 8.663], [8.074, 4.762, 8.013], [1.074, 6.83, 0.687], [2.783, 7.525, 6.276], [1.964, 3.884, 0.339], [7.22, 0.734, 6.883], [9.596, 8.851, 4.249], [8.403, 5.999, 5.765], [7.721, 4.686, 0.343], [5.701, 5.511, 9.34], [0.65, 6.655, 5.35], [1.357, 9.152, 2.946], [5.496, 3.007, 0.125], [4.337, 1.664, 5.79], [1.827, 1.986, 7.577], [1.064, 4.811, 7.475], [4.976, 3.111, 3.067], [10.177, 10.578, 7.628], [0.397, 9.671, 0.051], [5.843, 0.157, 1.12], [6.429, 0.581, 4.034], [7.369, 3.395, 5.213], [2.857, 1.114, 0.021], [10.311, 3.639, 2.109], [9.975, 3.984, 4.733], [7.879, 2.366, 9.778], [4.334, 6.533, 3.771], [7.785, 10.273, 9.371], [8.465, 10.179, 1.721], [5.862, 3.267, 7.832], [5.601, 6.213, 6.638], [6.246, 7.446, 0.991], [1.625, 5.405, 3.204], [7.39, 8.709, 6.029], [1.522, 2.065, 4.66], [4.861, 9.278, 6.349], [6.428, 5.244, 2.658], [5.116, 0.572, 8.586]], "Zn": [[0.942, 0.938, 0.479], [9.829, 10.312, 3.055], [5.919, 9.43, 4.768], [8.856, 1.243, 8.479], [6.736, 9.154, 1.718], [2.716, 6.183, 4.713], [6.361, 1.061, 10.1], [0.565, 9.373, 8.676], [3.619, 2.895, 0.119], [2.984, 9.644, 6.414], [0.788, 8.448, 4.719], [3.934, 10.595, 1.249], [9.003, 9.41, 10.618], [6.55, 7.206, 9.789], [8.123, 4.232, 3.609], [2.726, 2.902, 5.964], [3.45, 8.575, 9.567], [8.01, 6.31, 1.43], [5.044, 4.709, 4.274], [7.818, 1.483, 5.178], [4.62, 4.562, 7.263], [7.263, 0.975, 2.269], [3.15, 0.82, 8.725]]}}, "run_times": ["r²SCAN response to a field in our DFT code, 4 runs (99 to 103 atoms): 30 to 40 s each on one H100."]}